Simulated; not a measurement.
{"material": "amorphous Sn₃₉Zn₃₆Ga₂₅ oxide", "family": "amorphous oxide semiconductors", "design": {"base": "Zn", "second": "Sn", "second_percent": 39, "third": "Ga", "third_percent": 25, "fourth": null, "fourth_percent": 0}, "nominal_atomic_percent": {"Ga": 9.94, "O": 60.24, "Sn": 15.51, "Zn": 14.31}, "method": "One cell of this glass, which learned potentials quenched from the melt and DFT then relaxed. One cell's values scatter about the glass's. Springs kept the hot anions from pairing. So fast a quench leaves more disorder than a real glass has, and the composition may really crystallise or unmix. VASP then calculated the cells in r²SCAN+rVV10 at one k-point, without spin. A cell counts as relaxed if no force is over 0.15 eV/Å. A learned potential proposes how the ions follow a strain or a field, and directions in which it slides are pinned. That can leave one cell's modulus a fifth too high. The moduli are Voigt's averages, an upper bound. Neighbours are counted within 1.32 times the cation's usual distance to its three nearest anions, and their means are over the cations. The mean bond length averages each kind of bond's median. The formation energy is from the elements' crystals and molecules, whose runs had their own cutoff and k-meshes, with no correction. The electrons' responses are plain r²SCAN's. ε∞ is from our DFT code, by perturbation theory on a 3×3×3 mesh, with the cells as VASP had relaxed them. The ions' part of κ is VASP's, with Born charges from a finite field at one k-point. The spectrum is VASP's, of independent electrons on a 3×3×3 mesh, with the empty bands raised by HSE06's shift. Tauc's line is fitted where α is 30,000 to 200,000 per cm, and no gap is given where it ends well below the cells' lowest transitions. The index is at 633 nm, from our DFT code's ε∞, with that spectrum's dispersion.", "check_against_measurements": {"summary": "Against measurements on dense films and bulk glasses of oxides and oxynitrides, this method's mean error, and its root-mean-square error in a change, were: density 1% low and 5% (45 cases); Young's modulus 18% low and 21% (29 cases); index 1% high and 3% (34 cases); dielectric constant κ 3% low and 37% (76 cases); Tauc gap 13% low and 23% (31 cases, and 1 with no value). Over amorphous materials of all sorts, they were 1% high and 2% for 50 bond lengths, and 1% high and 13% for 53 coordination numbers. No formation energy or thermal conductivity was compared. Those cases had ε∞ from VASP's finite field at one k-point, so the index and κ with our DFT code's ε∞ haven't been compared with measurements.", "properties": {"density": {"bar": "met", "least_change_taken_as_resolved": "12%"}, "Young's modulus": {"bar": "missed, with an error in a change of 21% (23% among films), against a bar of 11% and 64% for predicting no change", "least_change_taken_as_resolved": "26%"}, "refractive index": {"bar": "missed, with an error in a change of 4.1% among films, against a bar of 3.5% and 19% for predicting no change", "least_change_taken_as_resolved": "7%"}, "dielectric constant κ": {"bar": "missed, with an error in a change of 37% (45% among films), against a bar of 15% and 90% for predicting no change", "least_change_taken_as_resolved": "57%"}, "mean bond length": {"bar": "missed, with an error in a change of 2.7% among films, against a bar of 2% and 22% for predicting no change", "least_change_taken_as_resolved": "4%"}, "mean coordination number": {"bar": "missed, with an error in a change of 13% (15% among films), against a bar of 10% and 69% for predicting no change", "least_change_taken_as_resolved": "17%"}}}, "atoms_in_the_cell": {"Ga": 10, "O": 61, "Sn": 16, "Zn": 14}, "density_g_per_cm3": 6.096, "youngs_modulus_gpa": 124.005, "mean_coordination": 5.1, "mean_bond_length_angstrom": 2.009, "formation_energy_ev_per_atom": -1.771, "static_dielectric_constant": 13.213, "refractive_index": 2.081, "bulk_modulus_gpa": 128.02, "shear_modulus_gpa": 46.32, "electronic_dielectric_constant": 4.135, "hse06_gap_between_levels_at_gamma_ev": 2.551, "failures": [], "structure_from_the_learned_potential": {"cubic_cell_side_angstrom": 10.711, "positions_angstrom": {"Ga": [[9.321, 8.451, 4.143], [3.758, 5.222, 4.063], [10.427, 4.279, 4.444], [8.614, 6.294, 6.809], [2.132, 8.186, 0.011], [1.213, 5.529, 1.795], [4.108, 2.877, 6.819], [7.311, 8.499, 1.537], [8.575, 9.098, 8.861], [3.859, 1.307, 3.984]], "O": [[9.0, 10.222, 4.492], [3.024, 2.227, 10.42], [3.039, 6.998, 4.35], [3.604, 6.966, 0.126], [3.461, 3.143, 3.637], [1.022, 9.68, 10.071], [0.148, 5.788, 3.267], [2.961, 5.186, 2.292], [0.078, 0.219, 2.233], [5.309, 8.772, 1.977], [2.559, 9.051, 1.666], [8.444, 9.361, 0.04], [1.234, 3.808, 0.912], [1.532, 8.419, 6.256], [2.03, 10.649, 7.514], [6.794, 6.415, 5.796], [1.113, 5.085, 5.447], [6.767, 0.916, 5.956], [8.669, 4.68, 5.169], [4.049, 4.794, 5.906], [10.013, 5.428, 7.726], [8.079, 7.554, 3.074], [4.971, 3.434, 1.167], [5.512, 0.808, 0.332], [6.732, 7.096, 0.469], [7.003, 2.562, 9.813], [1.057, 0.504, 4.689], [10.052, 7.827, 8.93], [10.338, 3.114, 2.974], [2.35, 3.139, 7.316], [7.363, 5.417, 8.155], [3.043, 0.947, 2.219], [9.455, 1.172, 10.36], [8.124, 1.907, 4.054], [5.583, 1.243, 3.277], [1.548, 4.996, 9.129], [4.538, 4.334, 8.841], [6.269, 3.864, 4.336], [8.57, 2.776, 7.453], [6.179, 9.03, 4.653], [3.427, 9.958, 4.169], [9.448, 4.556, 10.397], [7.942, 2.177, 1.535], [7.514, 10.283, 2.126], [5.313, 6.205, 3.272], [10.552, 2.538, 5.508], [9.676, 7.286, 5.544], [4.801, 9.45, 7.154], [5.022, 6.864, 8.253], [7.504, 0.085, 8.782], [7.628, 7.956, 7.794], [0.437, 1.95, 8.344], [3.485, 1.426, 5.771], [0.416, 8.461, 3.586], [3.695, 9.75, 10.047], [0.769, 6.825, 0.535], [2.213, 7.71, 8.814], [4.51, 1.534, 8.289], [9.824, 10.091, 7.743], [5.949, 3.324, 6.929], [7.663, 4.681, 2.237]], "Sn": [[1.637, 10.003, 3.145], [10.054, 1.3, 3.833], [2.97, 3.125, 1.688], [5.037, 2.67, 9.907], [10.559, 6.011, 9.606], [7.04, 0.033, 4.111], [1.073, 7.005, 4.869], [0.836, 9.003, 8.084], [1.398, 1.611, 6.454], [6.472, 3.013, 2.526], [7.236, 5.759, 3.864], [9.294, 1.213, 8.371], [7.542, 0.712, 0.233], [7.503, 2.859, 5.74], [5.556, 5.298, 7.149], [4.222, 10.233, 1.189]], "Zn": [[2.918, 0.587, 9.157], [9.266, 3.694, 1.426], [4.058, 8.466, 8.65], [4.973, 6.718, 1.375], [5.899, 0.348, 7.582], [6.709, 6.896, 9.34], [4.569, 8.221, 3.81], [1.121, 4.671, 7.257], [3.347, 5.776, 9.39], [6.286, 8.372, 6.439], [3.172, 9.672, 6.097], [8.138, 3.929, 9.079], [1.333, 3.1, 9.696], [10.334, 10.31, 0.457]]}}, "structure_relaxed_by_dft": {"cubic_cell_side_angstrom": 10.693, "positions_angstrom": {"Ga": [[9.309, 8.436, 4.127], [3.75, 5.188, 4.056], [10.409, 4.266, 4.451], [8.596, 6.296, 6.809], [2.133, 8.177, 0.009], [1.192, 5.529, 1.785], [4.102, 2.877, 6.811], [7.297, 8.477, 1.532], [8.558, 9.082, 8.841], [3.85, 1.311, 3.974]], "O": [[8.986, 10.21, 4.49], [3.013, 2.235, 10.41], [3.03, 6.972, 4.331], [3.607, 6.963, 0.116], [3.427, 3.158, 3.64], [1.039, 9.685, 10.032], [0.13, 5.784, 3.265], [2.953, 5.184, 2.255], [0.072, 0.218, 2.226], [5.306, 8.753, 1.974], [2.556, 9.045, 1.662], [8.435, 9.334, 0.046], [1.191, 3.792, 0.916], [1.533, 8.402, 6.232], [2.029, 10.627, 7.493], [6.773, 6.396, 5.784], [1.134, 5.066, 5.434], [6.753, 0.918, 5.944], [8.65, 4.67, 5.169], [4.037, 4.775, 5.911], [10.005, 5.425, 7.71], [8.069, 7.528, 3.06], [4.964, 3.43, 1.176], [5.508, 0.811, 0.34], [6.707, 7.068, 0.468], [6.994, 2.552, 9.803], [1.052, 0.502, 4.685], [10.037, 7.823, 8.912], [10.352, 3.097, 2.977], [2.34, 3.128, 7.321], [7.35, 5.409, 8.152], [3.024, 0.966, 2.21], [9.442, 1.172, 10.336], [8.107, 1.912, 4.04], [5.571, 1.237, 3.264], [1.546, 4.991, 9.127], [4.542, 4.335, 8.841], [6.245, 3.847, 4.329], [8.555, 2.778, 7.442], [6.166, 9.011, 4.643], [3.428, 9.944, 4.149], [9.424, 4.572, 10.392], [7.956, 2.167, 1.53], [7.506, 10.267, 2.129], [5.302, 6.178, 3.269], [10.518, 2.521, 5.515], [9.663, 7.277, 5.537], [4.794, 9.44, 7.137], [5.014, 6.862, 8.225], [7.482, 0.075, 8.771], [7.622, 7.936, 7.765], [0.435, 1.929, 8.338], [3.477, 1.428, 5.761], [0.424, 8.445, 3.569], [3.707, 9.734, 10.036], [0.757, 6.837, 0.532], [2.204, 7.692, 8.785], [4.496, 1.533, 8.283], [9.806, 10.078, 7.707], [5.949, 3.315, 6.927], [7.674, 4.669, 2.24]], "Sn": [[1.634, 9.993, 3.139], [10.03, 1.292, 3.825], [2.951, 3.129, 1.677], [5.028, 2.664, 9.896], [10.544, 6.008, 9.586], [7.022, 0.029, 4.106], [1.07, 6.987, 4.857], [0.833, 8.991, 8.052], [1.394, 1.605, 6.45], [6.48, 3.005, 2.516], [7.228, 5.744, 3.859], [9.269, 1.211, 8.35], [7.535, 0.705, 0.238], [7.493, 2.857, 5.729], [5.548, 5.285, 7.146], [4.223, 10.22, 1.2]], "Zn": [[2.898, 0.578, 9.151], [9.282, 3.683, 1.424], [4.052, 8.457, 8.629], [4.951, 6.677, 1.379], [5.878, 0.349, 7.567], [6.694, 6.892, 9.326], [4.557, 8.189, 3.801], [1.128, 4.664, 7.251], [3.341, 5.78, 9.358], [6.267, 8.347, 6.425], [3.179, 9.665, 6.077], [8.125, 3.926, 9.083], [1.311, 3.091, 9.681], [10.334, 10.3, 0.451]]}}, "run_times": ["melt and quench on the learned potential PET-MAD-S 1.6 (101 atoms): 9,873 s on 4 vCPUs (AMD EPYC).", "r²SCAN response to a field in our DFT code, 4 runs (98 to 103 atoms): 28 to 30 s each on one H100."]}